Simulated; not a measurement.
{"formula": "Y2ScAlO6", "space_group": "P2_1/c", "property": "band gap under pressure", "method": {"name": "r²SCAN, from cells of slightly less and more volume with the shape and atoms relaxed, at 0 K", "program": "dft", "known_error": "In our tests of r²SCAN on nine mostly stiff crystals without moments, the gap's dE/d ln V was on average 1.0 eV from the measured one and its dE/dP 7 meV per GPa, though a soft crystal's error per GPa can be many times that."}, "notes": ["The remaining notes are on the crystal's structure and ground state.", "The gap in r²SCAN is typically 20 to 30% too narrow, by our tests."], "structure": {"cell": {"a": 5.293, "b": 5.548, "c": 9.266, "beta": 124.55}, "sites": [["Y", "4e", 0.2666, 0.062, 0.7498], ["Sc", "2a", 0, 0, 0], ["Al", "2d", 0.5, 0, 0.5], ["O", "4e", 0.1537, 0.039, 0.2617], ["O", "4e", 0.2624, 0.6884, 0.0544], ["O", "4e", 0.3736, 0.2083, 0.0584]], "relaxed_in": "r²SCAN", "starting_structure": "a calculated one from the Alexandria database"}, "values": {"gap_slope_with_pressure_meV_per_GPa": 10.6, "gap_slope_with_log_volume_eV": -2.08, "least_direct_gap_slope_with_log_volume_eV": -2.48, "hydrostatic_bulk_modulus_GPa": 196}, "ground_state": {"method": "r²SCAN", "program": "dft", "energy_above_hull_meV_per_atom": 31, "band_gap_eV": 5.09, "magnetic_order": "none"}, "notes_on_the_results": {"notes": ["With 2% less and more volume (steps of 0.02 in ln V), and the shape and atoms relaxed, the pressure changes by +4.09 and −3.75 GPa, which is a bulk modulus of 196 GPa. Each 1% of volume changes a by 0.32%, b by 0.30% and c by 0.35%, and the angles too.", "The r²SCAN gap changes by +40 meV when squeezed and by −43 meV when stretched, so dE/d ln V is −2.08 eV and dE/dP is 10.6 meV per GPa.", "The least direct gap changes by +48 meV when squeezed and by −51 meV when stretched, so its dE/d ln V is −2.48 eV and its dE/dP is 12.7 meV per GPa."]}, "run_times": {"this_property": ["r²SCAN relaxation in a fixed cell, 9 runs (20 atoms, 200 k-points): from 11 s (1 step) to 22 s (4 steps) on 16 vCPUs (AMD EPYC), summing to 2.5 min.", "r²SCAN single point with band energies, 3 runs (20 atoms, bands at 69 k-points): from 9 s to 10 s (both of those: 48 k-points) on 16 vCPUs (AMD EPYC), summing to 28 s.", "Together these used 48 vCPU-minutes."]}}